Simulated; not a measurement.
{"film": "amorphous In–Ga–Zn oxide (In:Ga:Zn = 1:1:2)", "defect": "one added H", "method": "Plane-wave PAW DFT in VASP 6.6.1, with the potentials In_d, Ga_d_GW, Zn, O and H, at 450 eV, in a periodic amorphous cell of about 72 metal atoms, made self-consistent at the one k-point (¼, ¼, ¼). Each run begins with a rough one in PBEsol, which in a charged cell gives a BRMIX warning, as it starts from neutral atoms. Every run is a single point at a structure that r²SCAN relaxed in our DFT code, in a cell that a learned potential had quenched. A defect's structure is a minimum from a search about one site. It needn't be the lowest there, nor its charge the stable one. The cell has one defect for about 100 O, and a uniform background cancels any charge. Its O are matched to the perfect film's by the least movement, which also names any vacant site, and a distance from the defect is from the nearest of that site and its H. r²SCAN and LAK are meta-GGAs, and HSE06 is a screened hybrid. A shift is a core electron's binding energy, as XPS sees it, less its element's mean in the perfect cell. An initial-state shift has no hole, and is that of the depth of r²SCAN's 1s level, for the metals too. A shift with the hole comes from the cost in total energy of taking an electron from one atom's O 1s, In 3d, Ga 2p or Zn 2p shell and out of the cell, while the valence electrons relax, without spin, and the atoms and the other core electrons are held. That cost less the 1s level's depth is set against its mean over eight O, or two atoms of that metal, drawn at random from the perfect cell, and the difference is added to the initial-state shift. A defect's cell is aligned with the perfect one on the levels of the half of the atoms that lie furthest from the defect. The atoms described are any hydroxyl's O, the nearest metal to any H on metal and, where electrons are trapped, the nearby metal or pair of metals whose spheres gain most s electrons in r²SCAN. Beside an H, those must also match the metals that hold the electrons in our DFT code. If that leaves no O or no metal, the most changed one is added, which is that within 4 Å whose 1s level the defect moves most, up or down. In, Ga and Zn count as bonded to O within 2.65, 2.35 and 2.5 Å, and to H within 2.45, 2.2 and 2.25, and H to O within 1.3.", "film's_making": "The film is modelled by 8 cubic, periodic and stoichiometric cells of 162 atoms, with no surface and no hydrogen of their own. A learned potential cooled each from a melt, at 30 K/ps from 1,900 to 700 K, at no pressure. Most compositions were cooled more slowly, but those like this one then tend to crystallise. r²SCAN relaxed the cells to zero pressure, though a cube keeps a shear stress of about 1 GPa, and aged them: it put a vacancy (neutral, and +2) or a proton at each O, or a hydride beside each metal atom, relaxed, undid that and relaxed again, and kept any form that was over 0.04 eV lower with no O–O or metal–metal bond. A wider search can still find lower ones. A sputtered or ALD film isn't made so, and its structure may differ.", "known_errors": "An initial-state shift can have the wrong sign beside a defect: in our first 450 or so defects, r²SCAN's hole added 0.4 to 1.0 eV at a hydroxyl, and took 0.3 to 1.0 eV from a metal with trapped electrons, 0.2 ± 0.1 from a hydride's metal and 0.1 ± 0.2 from an O beside a vacancy. Beside a charged defect that was alone, with no free carriers, the shifts would be roughly 0.2 eV higher for each positive charge and lower for each negative one, which can be 100% of them, and that isn't added. The few drawn atoms leave the zero of the shifts with a hole unsure by about 0.04 eV, or 8% of a shift of 0.5 eV. In five defects' cells, a cutoff of 600 eV or four k-points moved r²SCAN's shifts by at most 0.01 eV, or 2% of their mean size. Between gases, such shifts were within about 5% of those of PySCF with all electrons, though each metal had only two or three gases. No larger cell was tried, and no second code has repeated a film.", "lab_check": "Against hydroxyls' measured O 1s shifts in eight crystalline hydroxides and oxyhydroxides, r²SCAN's were 14% (0.16 eV) off on average, mostly too small, which passes our bar of 25%. LAK's and HSE06's were 12% off. In amorphous InGaZnO₄, ZnGa₂O₄ and ZnAl₂O₄, seven separations of O 1s from a metal's line, less the same in that metal's own oxide, were 92% (0.23 eV) off in r²SCAN, which misses that bar, though the sources themselves scatter by 0.1 to 0.3 eV. The shifts of metal–metal bonds in GaSe and InSe had the right sign and were 33% too small, but are too few for a test. No shift at a vacancy or a hydride was checked.", "series": "XPS shifts: added H atoms in amorphous In–Ga–Zn oxide (In:Ga:Zn = 1:1:2)", "cell": {"name": "cell 5, site 118", "atoms_with_no_defect": "In18 Ga18 Zn36 O90", "side_Å": 12.83, "film's_density_g/cm³": 5.67}, "charge": "+1", "hydrogen_is": "a hydroxyl", "atoms_within_4_Å_of_the_defect_or_described_below,_by_their_numbers_in_this_cell,_xyz_in_Å": "H 162: 0.00 0.00 0.00; O 118: -0.75 -0.33 0.56; O 161: 1.45 0.98 -0.45; Ga 22: -1.71 1.05 1.32; Ga 23: 2.01 0.91 1.37; In 0: -1.43 -2.38 0.60; O 111: -0.79 2.64 1.22; Zn 70: 2.99 -0.32 -0.89; O 80: 2.99 -0.61 1.03; O 74: 1.05 1.04 2.92; In 8: 1.03 2.56 -1.77; O 117: -0.47 -2.52 -2.29; O 123: -2.81 -1.88 -0.93; O 129: -0.17 -2.82 2.22; O 125: -3.50 0.85 0.70; O 146: -2.24 0.94 3.06; O 160: 0.88 1.42 -3.57", "atoms": [{"line": "O 1s of atom 118", "is": "a hydroxyl's O", "neighbours_(and_how_many_O_each_metal_has)": "Ga at 1.85 Å (4 O), In at 2.16 Å (5 O); H at 0.990 Å", "from_the_defect_Å": 0.99, "in_the_perfect_film": "Ga at 1.78 Å (4 O), In at 2.05 Å (5 O), Zn at 2.10 Å (5 O)", "moved_from_there_Å": 1.22, "initial-state_shift_in_r²SCAN_eV": 0.88, "of_which_the_change_from_the_perfect_film_eV": 1.46, "shift_with_the_hole_eV": {"r²SCAN": 1.65, "LAK": 1.78, "HSE06": 1.69}}, {"line": "Ga 2p of atom 22", "is": "the most changed metal within 4 Å", "neighbours": "O at 1.82, 1.83, 1.85 and 1.91 Å; nearest metal Ga at 2.91 Å", "from_the_defect_Å": 2.4, "in_the_perfect_film": "O at 1.78, 1.84, 1.87 and 1.93 Å; nearest metal Zn at 2.79 Å", "moved_from_there_Å": 0.19, "initial-state_shift_in_r²SCAN_eV": 0.25, "of_which_the_change_from_the_perfect_film_eV": 0.43, "shift_with_the_hole_eV": {"r²SCAN": 0.26, "LAK": 0.27, "HSE06": 0.25}}], "other_atoms_within_4_Å": {"columns": "the atom (and its neighbours), its distance from the defect in Å, its initial-state shift in r²SCAN, and the change in that from the perfect film, in eV", "rows": ["O 161 (InGaZn) 1.81 0.07 0.32", "Ga 23 (4 O) 2.60 -0.20 0.09", "In 0 (5 O) 2.84 0.32 0.37", "O 111 (Ga2Zn) 3.01 0.15 -0.02", "Zn 70 (4 O) 3.14 0.23 0.10", "O 80 (GaZn2) 3.22 -0.43 0.08", "O 74 (GaZn2) 3.27 -0.20 0.08", "In 8 (5 O) 3.28 0.00 0.11", "O 117 (InGaZn) 3.44 -0.11 0.06", "O 123 (InGaZn) 3.51 -0.28 0.00", "O 129 (InGaZn) 3.59 -0.12 0.21", "O 125 (In2GaZn) 3.67 0.46 0.20", "O 146 (In2GaZn) 3.90 -0.22 0.49", "O 160 (InZn2) 3.94 -0.73 0.03"]}, "initial-state_shifts_in_r²SCAN_of_the_cell's_89_O_other_than_a_hydroxyl's": {"mean_change_from_the_perfect_film_of_the_10_within_4_Å_eV": 0.14, "greatest_eV": {"here": 0.77, "at_the_same_sites_in_the_perfect_film": 0.72}, "number_over_+0.8_eV": {"here": 0, "at_the_same_sites_in_the_perfect_film": 0}}, "rough_addition_to_the_shifts_beside_the_defect_if_it_were_alone,_with_no_background_or_free_carriers,_as_a_point_charge_in_the_film's_calculated_static_permittivity_eV": 0.23, "mean_seconds_for_one_hole_on_16_vCPUs,_with_the_last_two_starting_from_r²SCAN's_orbitals": {"the start in PBEsol": 210, "r²SCAN": 368, "LAK": 436, "HSE06": 2436}, "run_times": ["r²SCAN ground state, with core levels and field gradients, in VASP, 2 runs (162 to 163 atoms): 475 to 559 s each on 16 vCPUs (AMD EPYC).", "single points with a core hole in r²SCAN, then LAK, then HSE06, in VASP, 2 runs (163 atoms): 3,047 to 3,855 s each on 16 vCPUs (AMD EPYC, Intel Xeon).", "LAK ground state, with core levels and field gradients, in VASP (163 atoms): 805 s on 16 vCPUs (AMD EPYC).", "HSE06 ground state, with core levels and field gradients, in VASP (163 atoms): 2,745 s on 16 vCPUs (Intel Xeon)."]}